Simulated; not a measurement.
{"formula": "SrSn3S4", "space_group": "Pm", "property": "point defect", "of": {"defect": "Fe on Sn's site", "site": ["Sn", "1a", 0.2075, 0, 0.5103]}, "method": {"name": "r²SCAN+rVV10 supercell at one k-point, searched from several starting structures in PBEsol, corrected for its size, and set against HSE06's band edges", "program": "VASP 6.6.1, with our DFT code for the band edges and the permittivity, and pydefect 0.10.1 for the correction", "known_error": "Twenty-nine levels of Ti to Cu, nearly all in tetrahedral semiconductors, were 0.2 eV from measured ones on average, but both in gaps of over 3.5 eV were 0.8 too high; formation energies were 0.5 eV off for Schottky and Frenkel pairs, nearly all in halides, and a like calculation of neutral oxygen vacancies was 0.8 eV off."}, "notes": ["Charges from +2 to −2 were calculated, in a supercell of 48 atoms whose images lie 9.6 Å apart. There, at one mean-value k-point, away from Γ, VASP relaxed 34 defect structures with PBEsol, and then, with r²SCAN+rVV10, the best at each charge that the defect held. A relaxation stops, often at its first step in the second functional, once it is predicted to gain under 4 meV more in the first or 8 meV in the second, and that gain is counted. One that runs out of steps may have up to 50 meV left. The size correction (after Kumagai and Oba) uses a static permittivity of 20 to 37 by axis. Of three sites it is on the one that is lowest at a charge of 0, by 0.18 and 0.44 eV in PBEsol. Its other charges were started only there, and on another site its levels may differ.", "An electron that might trap itself beside it wasn't sought. Only the nearest neighbours are listed, so longer bonds may be left out."], "caution": "Some of these results are doubtful; see the notes after them.", "values": {"host_band_gap_eV": 1.08, "stable_charges": [0, -1], "transition_levels": [{"charges": "0/-1", "above_valence_band_eV": 0.94, "below_conduction_band_eV": 0.14}], "formation_energy_with_fermi_level_at_valence_band_top_eV": {"0": 0.98, "-1": 1.92, "-2": 3.17}, "formation_energy_with_fermi_level_in_mid_gap_eV": 0.98, "growth_for_these_energies": {"favours_the_defect": "most", "chemical_potentials_from_elements_at_0_K_eV": {"Fe": -0.02, "Sn": 0.0}, "in_equilibrium_with": ["the phases into which the crystal would decompose, in its place", "solid SnS from the Materials Project", "solid FeS from the Materials Project"]}, "unpaired_electrons": {"0": 4, "-1": 3}}, "structure": {"cell": {"a": 4.332, "b": 4.044, "c": 11.374, "beta": 92.04}, "sites": [["Sr", "1a", 0, 0, 0], ["Sn", "1a", 0.2075, 0, 0.5103], ["Sn", "1b", 0.5227, 0.5, 0.7302], ["Sn", "1b", 0.7185, 0.5, 0.2417], ["S", "1a", 0.3308, 0, 0.2518], ["S", "1a", 0.9171, 0, 0.7372], ["S", "1b", 0.4901, 0.5, 0.956], ["S", "1b", 0.8238, 0.5, 0.4628]], "relaxed_in": "r²SCAN+rVV10", "starting_structure": "a calculated one from the Open Quantum Materials Database"}, "ground_state": {"method": "r²SCAN+rVV10", "program": "our DFT code", "energy_above_hull_meV_per_atom": 32, "magnetic_order": "none"}, "notes_on_the_results": {"notes": ["Aligned by the mean electrostatic potential, HSE06's valence-band top lies 0.14 eV below r²SCAN+rVV10's, and its conduction-band bottom 0.07 eV above r²SCAN+rVV10's, whose gap is 0.87 eV with the supercell's settings. These values leave out spin–orbit coupling, which narrows the ground state's gap by 0.05 eV. Unless it is said below, a deep level stays put while those edges move, so its depth changes by that edge's shift.", "At a charge of 0, with four unpaired electrons and 92% of the atoms' spin on one Fe, it has 4 S at 2.32 to 2.56 Å, where Sn had 4 S at 2.66 to 3.01 Å, and lies 0.7 Å off the site. At a charge of −1, with three unpaired electrons and 96% of the atoms' spin on one Fe, it has 4 S at 2.36 to 2.57 Å, where Sn had 4 S at 2.66 to 3.01 Å, and lies 0.7 Å off the site.", "These energies put the crystal 32 meV per atom above its competing phases of other formulas, so it is taken as level with them, which narrows the chemical potentials' range or fixes them.", "At a charge of +2 at least one starting structure didn't settle, or rearranged the whole cell, and is left out. Where Fe has a partly filled d or f shell, its levels are less sure, since r²SCAN misplaces such a shell.", "The remaining notes are on the crystal's structure and ground state.", "At its size, the gap in r²SCAN+rVV10 is typically 20 to 40% too narrow, by our tests, and can be under half the real one."]}, "run_times": {"this_property": ["Our DFT code, r²SCAN single point (8 atoms, 50 k-points): 10 s on 4 vCPUs (Intel Xeon Platinum 8259CL).", "Our DFT code, r²SCAN single point (8 atoms, 196 k-points): 3 s on one H100 GPU.", "Our DFT code, r²SCAN single point with band energies, 4 runs (8 atoms, 50 k-points): from 8 s (bands at 19 k-points) to 20 s (bands at 27 k-points) on 4 vCPUs, summing to 49 s.", "Our DFT code, r²SCAN single point with band energies (8 atoms, 50 k-points, bands at 41 k-points): 3 s on one H100 GPU.", "Our DFT code, HSE06 single point with band energies (8 atoms, 105 k-points, bands at 7 k-points): 3.3 min on 16 vCPUs (AMD EPYC).", "Our DFT code, r²SCAN single point with band energies (8 atoms, 96 k-points, bands at 4 k-points): 11 s on 4 vCPUs (AMD EPYC).", "Our DFT code, r²SCAN DFPT Γ-point phonons, permittivity and Born charges with their ground state (8 atoms, 120 k-points, 360-point k-mesh for the density and further k-points of its own for the field's response): 2.1 min on 16 vCPUs (AMD EPYC).", "pydefect, finite-size charge corrections, 29 runs: 2 to 3 s each on 4 vCPUs (AMD EPYC), summing to 74 s.", "Its runs, timed or not, include those on the perfect crystal, and any on an element, but not those behind its hull of competing phases."]}}